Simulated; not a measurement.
{"formula": "LaInO3", "space_group": "P6_3/mmc", "property": "large polarons", "method": {"name": "r²SCAN, by Fröhlich's model and Feynman's solution of it, from the band masses, the Born charges and the vibrations at Γ", "program": "dft", "known_error": "In our tests on six simple semiconductors and halides, the electrons' coupling lay within 20% of the value that follows from measurements in five (listed by Devreese, arXiv:cond-mat/0004497) and was half of it in CuCl (whose measured phonon we took from memory), and holes, edges of d or f bands and compounds of Pb, Bi or Po weren't tested."}, "notes": ["Spin–orbit coupling is left out. Where an edge is made of the levels of In, other than s levels, it can change that carrier's mass severalfold, and the other values change with the mass.", "Masses are in electron masses, at the polar phonons' energy from each band edge, and α is the Fröhlich coupling. The model leaves out short-range forces, which can trap a carrier whatever its α.", "Here k is in the reciprocal vectors of the cell that is given.", "The remaining notes are on the crystal's structure and ground state.", "The gap in r²SCAN is typically 20 to 30% too narrow, by our tests."], "values": {"electron_frohlich_coupling": 1.92, "electron_polaron_binding_meV": 106, "electron_polaron_mass_m_e": 0.59, "hole_frohlich_coupling": null, "hole_polaron_binding_meV": null, "hole_polaron_mass_m_e": null, "mean_longitudinal_polar_phonon_meV": 54}, "structure": {"cell": {"a": 3.837, "c": 12.318}, "sites": [["La", "2a", 0, 0, 0], ["In", "2c", "1/3", "2/3", 0.25], ["O", "2b", 0, 0, 0.25], ["O", "4f", "1/3", "2/3", 0.0818]], "relaxed_in": "r²SCAN", "starting_structure": "a calculated one from the Alexandria database"}, "ground_state": {"method": "r²SCAN", "program": "dft", "energy_above_hull_meV_per_atom": 30, "magnetic_order": "none"}, "notes_on_the_results": {"notes": ["ε∞ is 4.18 and ε₀ is 19.3, and 1/ε∞ − 1/ε₀, as a mean over directions, is 0.185. The longitudinal polar modes that screen most lie between 21 and 76 meV. One mean stands for them only roughly.", "Electrons, at Γ: the conductivity mass is 0.41, and α uses ⟨√m⟩² = 0.40. Summed over the polar modes, α is 1.92, and with a mean phonon of 54 meV the length √(ħ/2mω) is 13.3 Å. The polaron is bound by 106 meV, and its mass is 0.59.", "Holes, at a point near k = (0.25, 0.22, 0.34): the conductivity mass is 3.2, and α uses ⟨√m⟩² = 4.1. Summed over the polar modes, α is 6.30, and with a mean phonon of 52 meV the length √(ħ/2mω) is 4.2 Å. The polaron is bound by 373 meV, and its mass is 42. With the band's anisotropy, the coupling adds to the polaron's mass, to first order, as α = 8.14 would in a round band. By direction and band, the masses run from about 1.0 to 16 or more, so one mass stands for them only roughly. The polaron's binding and mass are unsure, since so strongly coupled a carrier may well trap itself and hop, which a large polaron's model doesn't describe. None of these numbers for the holes counts as a value, since in some directions their band turns back short of the energy at which its mass is fitted, so that the fitted masses jump from one direction to the next.", "Each band within 0.12 eV of an edge is calculated out to 0.4 Å⁻¹ from it, and interpolated smoothly between the calculated directions. The conductivity mass is from the carriers' mean squared speed in those bands, by Boltzmann's weights. Their kT is set to two fifths of the phonons' energy, so that a parabolic band's current would be carried at that energy.", "For the coupling and the range of masses, a band is taken as a parabola in each direction, which understates α and the polaron's mass where it flattens further out. Where it doesn't reach the phonons' energy, the parabola is fitted where it comes nearest to that, and is rough. In the coupling, a split-off band counts by its Boltzmann factor at 300 K, or is left out if it's over 0.04 eV away and flat in some direction. A polaron's mass is the conductivity mass times the factor that Feynman's whole solution gives for the ellipsoid that best fits its band.", "The remaining notes are on the crystal's structure and ground state.", "The crystal lies 30 meV per atom above another structure of this formula, a measured one (COD 2013696) in space group Pnma."]}, "run_times": {"this_property": ["r²SCAN DFPT Γ-point phonons, permittivity and Born charges with their ground state (10 atoms, 147 k-points, further k-points of its own for the field's response): 23 s on 16 vCPUs (AMD EPYC).", "r²SCAN single point with band energies, 2 runs (10 atoms, 72 k-points): 7 s (bands at 1 k-point) and 10 s (bands at 42 k-points) on 4 vCPUs (AMD EPYC).", "r²SCAN single point with band energies (10 atoms, 72 k-points, bands at 393 k-points): 10 s on 16 vCPUs (AMD EPYC).", "Together these used 9.9 vCPU-minutes."]}}